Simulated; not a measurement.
{"formula": "GeS2", "space_group": "Fdd2", "property": "point defect", "of": {"defect": "S vacancy", "site": ["S", "16b", 0.0595, 0.3716, 0.8175]}, "method": {"name": "HSE06 supercell at one k-point, with the atoms held where r²SCAN+rVV10 left them after a search in PBEsol, and corrected for its size", "program": "VASP 6.6.1, with our DFT code for the band gap and the permittivities, and pydefect 0.10.1 for the correction", "known_error": "Seven anion vacancies' levels were 0.5 eV from measured ones on average."}, "notes": ["Charges from +2 to −2 were calculated, in a supercell of 54 atoms whose images lie 11.8 Å apart. There, at one mean-value k-point, away from Γ, VASP relaxed 17 defect structures with PBEsol, and then, with r²SCAN+rVV10, the best at each charge that the defect held. A relaxation stops, often at its first step in the second functional, once it is predicted to gain under 4 meV more in the first or 8 meV in the second, and that gain is counted. One that runs out of steps may have up to 50 meV left. The size correction (after Kumagai and Oba) uses a static permittivity of 5.3 to 8.5 by axis. Of three sites it is on the one that is lowest at a charge of +2, by 0.47 and 0.47 eV in PBEsol. Its other charges were started only there, and on another site its levels may differ.", "Only the nearest neighbours are listed, so longer bonds may be left out.", "The remaining notes are on the crystal's structure and ground state.", "The gap in r²SCAN+rVV10 is typically 20 to 30% too narrow, by our tests."], "caution": "Some of these results are doubtful; see the notes after them.", "structure": {"cell": {"a": 11.762, "b": 22.524, "c": 6.885}, "sites": [["Ge", "8a", 0, 0, 0], ["Ge", "16b", 0.1243, 0.1124, 0.2664], ["S", "16b", 0.0497, 0.4258, 0.3032], ["S", "16b", 0.0595, 0.3716, 0.8175], ["S", "16b", 0.0908, 0.2712, 0.4115]], "relaxed_in": "r²SCAN+rVV10", "starting_structure": "a calculated one from the Materials Project"}, "values": {"host_band_gap_eV": 3.53, "stable_charges": [2, 0, -1, -2], "transition_levels": [{"charges": "+2/0", "above_valence_band_eV": 1.03, "below_conduction_band_eV": 2.49}, {"charges": "0/-1", "above_valence_band_eV": 2.55, "below_conduction_band_eV": 0.97}, {"charges": "-1/-2", "above_valence_band_eV": 2.81, "below_conduction_band_eV": 0.71}]}, "ground_state": {"method": "r²SCAN+rVV10", "program": "our DFT code", "energy_above_hull_meV_per_atom": 6, "magnetic_order": "none"}, "notes_on_the_results": {"notes": ["VASP then ran HSE06 on five of the defect's structures and on the perfect cell, with the atoms held. Those are the states that were stable in r²SCAN or might become so, and the hybrid hasn't tested any other charge. The valence-band top is the perfect cell's highest level, moved by r²SCAN's step from its k-point to the true top, and the gap of 3.5 eV is HSE06's by our DFT code.", "As the Fermi level rises through the gap, the defect's charge goes from +2 to 0, then −1, then −2. (+2/0) lies 1.03 eV above the valence-band top and 2.49 eV below the conduction-band bottom. It takes more than one electron at once (negative U), and there the charge +1 lies 0.54 eV higher. (0/−1) lies 2.55 eV above the valence-band top and 0.97 eV below the conduction-band bottom. (−1/−2) lies 2.81 eV above the valence-band top and 0.71 eV below the conduction-band bottom.", "Counting from the valence-band top, the study from r²SCAN+rVV10's energies, in the same gap, has (+2/0) at 0.89 eV; (0/−1) at 2.43 eV; (−1/−2) at 2.79 eV.", "At a charge of +2, one Ge atom nearby moves 1.1 Å away from the site, and then has 4 S at 2.20 to 2.46 Å, while one other Ge atom moves 0.8 Å away from the site. At a charge of 0, its 2 nearest Ge (at first 2.22 Å away) move about 0.25 Å inwards. At a charge of −1, with one unpaired electron and 64% of the atoms' spin on two Ge and one S, its 2 nearest Ge (at first 2.22 Å away) move by 0.2 to 0.6 Å inwards. At a charge of −2, its 2 nearest Ge (at first 2.22 Å away) move by 0.1 to 0.9 Å inwards.", "At a charge of 0 at least one starting structure didn't settle, or rearranged the whole cell, and is left out.", "HSE06 often makes so wide a gap too narrow, by a few tenths of an eV or, in the widest, by over 2 eV, so levels may lie further from one edge or both than is given, and one just inside the true gap may be missed.", "The remaining notes are on the crystal's structure and ground state.", "The crystal's relaxation began in space group Pc with 36 atoms in the primitive cell, and ended within 0.03 Å of the higher symmetry of space group Fdd2.", "The crystal lies 6 meV per atom above another structure of this formula, a measured one (COD 1528803) in space group I-42d."]}, "run_times": {"this_property": ["Our DFT code, r²SCAN single point, 2 runs (18 atoms): 14 s (20 k-points) and 30 s (96 k-points) on 4 vCPUs (AMD EPYC).", "Our DFT code, r²SCAN single point with band energies, 2 runs (18 atoms, 20 k-points): 13 s (bands at 37 k-points) and 17 s (bands at 55 k-points) on 16 vCPUs (AMD EPYC).", "Our DFT code, r²SCAN single point with band energies (18 atoms, 20 k-points, bands at 20 k-points): 24 s on 4 vCPUs (AMD EPYC).", "Our DFT code, HSE06 single point with band energies (18 atoms, 20 k-points, bands at 6 k-points): 32 min on 16 vCPUs (AMD EPYC).", "Our DFT code, r²SCAN single point with band energies (18 atoms, 63 k-points, bands at 4 k-points): 20 s on 4 vCPUs (AMD EPYC).", "Our DFT code, r²SCAN DFPT Γ-point phonons, permittivity and Born charges with their ground state (18 atoms, 32 k-points, further k-points of its own for the field's response): 71 s on 16 vCPUs (AMD EPYC).", "pydefect, finite-size charge corrections, 20 runs: 2 to 4 s each on 4 vCPUs, summing to 45 s.", "Its runs, timed or not, include those on the perfect crystal, and the semilocal search for the defect's structures."]}}